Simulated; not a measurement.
{"formula": "Ga7BN8", "space_group": "Cm", "property": "band gap under pressure", "method": {"name": "r²SCAN, from cells of slightly less and more volume with the shape and atoms relaxed, at 0 K", "program": "dft", "known_error": "In our tests of r²SCAN on nine mostly stiff crystals without moments, the gap's dE/d ln V was on average 1.0 eV from the measured one and its dE/dP 7 meV per GPa, though a soft crystal's error per GPa can be many times that."}, "notes": ["The remaining notes are on the crystal's structure and ground state.", "The gap in r²SCAN is typically 20 to 30% too narrow, by our tests."], "structure": {"cell": {"a": 10.127, "b": 6.215, "c": 7.377, "beta": 133.1}, "sites": [["Ga", "2a", 0, 0, 0], ["Ga", "2a", 0.0972, 0, 0.6761], ["Ga", "2a", 0.5184, 0, 0.0025], ["Ga", "4b", 0.2661, 0.2506, 0.5136], ["Ga", "4b", 0.3446, 0.2446, 0.1737], ["B", "2a", 0.5934, 0, 0.6744], ["N", "2a", 0.3287, 0, 0.0038], ["N", "2a", 0.4301, 0, 0.6711], ["N", "2a", 0.792, 0, 0.9683], ["N", "2a", 0.9101, 0, 0.6752], ["N", "4b", 0.0777, 0.2775, 0.5267], ["N", "4b", 0.1548, 0.2452, 0.1754]], "relaxed_in": "r²SCAN", "starting_structure": "an ordered model of a disordered alloy, made by putting other elements into a structure from the Materials Project or the Crystallography Open Database and relaxing it with the learned potential PET-OMat"}, "values": {"gap_slope_with_pressure_meV_per_GPa": 27.7, "gap_slope_with_log_volume_eV": -5.8, "least_direct_gap_slope_with_log_volume_eV": null, "hydrostatic_bulk_modulus_GPa": 209}, "ground_state": {"method": "r²SCAN", "program": "dft", "energy_above_hull_meV_per_atom": 136, "band_gap_eV": 2.54, "magnetic_order": "none"}, "notes_on_the_results": {"notes": ["With 2% less and more volume (steps of 0.02 in ln V), and the shape and atoms relaxed, the pressure changes by +4.36 and −4.01 GPa, which is a bulk modulus of 209 GPa. Each 1% of volume changes a by 0.32%, b by 0.35% and c by 0.33%, and the angles too.", "The r²SCAN gap changes by +114 meV when squeezed and by −118 meV when stretched, so dE/d ln V is −5.80 eV and dE/dP is 27.7 meV per GPa.", "The least direct gap is given no slope, since the cell folds the bands of a smaller one."]}, "run_times": {"this_property": ["r²SCAN relaxation in a fixed cell, 7 runs (16 atoms, 245 k-points): from 13 s (2 steps) to 85 s (4 steps) on 16 vCPUs, summing to 3.4 min.", "r²SCAN single point with band energies, 2 runs (16 atoms, bands at 63 k-points): 20 s (60 k-points) and 20 s (63 k-points) on 4 vCPUs (AMD EPYC).", "r²SCAN single point with band energies (16 atoms, 63 k-points, bands at 63 k-points): 8 s on 16 vCPUs (AMD EPYC).", "Together these used 59 vCPU-minutes."]}}